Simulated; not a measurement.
{"formula": "Cd4TeSe3", "space_group": "R3m", "property": "surface energy and band edges", "of": {"face": "(1 1 -2 0)", "termination": "Cd4TeSe3, with Cd4TeSe3 at 2.19 Å beneath it as cut"}, "method": {"name": "r²SCAN+rVV10 on a slab, with HSE06 for the band edges that are marked so", "program": "dft", "known_error": "In our tests on ten faces, ionisation energies were on average 0.4 eV off in HSE06 and 0.8 in r²SCAN, and up to 1.1 and 1.7 too low (MgO), and seven faces' affinities 0.3 and 0.4 eV off on average, and up to 0.9 and 1.2; the surface energy is untested."}, "notes": ["The cut breaks 5.5 Cd–Se (2.66 to 2.67 Å) and 1.8 Cd–Te (2.77 Å) bonds per nm², for the two new faces together.", "The slab is bare and stoichiometric. A learned potential (PET-OMat) chose its cut and starting positions, from which r²SCAN+rVV10 relaxed it, with its middle held. A reconstruction may have been missed.", "The remaining notes are on the crystal's structure and ground state.", "The ground state's two gaps alone don't show whether spin–orbit coupling has inverted the bands.", "With spin–orbit coupling a gap in r²SCAN+rVV10 is usually too narrow, unless the bands are inverted, so it needn't be nearer the real one than the gap without."], "caution": "Some of these results are doubtful; see the notes after them.", "values": {"surface_energy_J_per_m2": 0.41, "ionisation_energy_eV": 5.42, "electron_affinity_eV": 4.95, "ionisation_energy_hse06_eV": 5.65, "electron_affinity_hse06_eV": 4.73, "gap_at_face_eV": 0.48, "tensile_surface_stress_averaged_over_directions_N_per_m": 0.3, "outer_atoms_move_out_from_slab_middle_A": {"Cd": {"least": -0.68, "greatest": -0.3}, "Te": 0.57, "Se": 0.07}}, "structure": {"cell": {"a": 4.388, "c": 42.991}, "sites": [["Cd", "3a", 0, 0, 0], ["Cd", "3a", 0, 0, 0.2419], ["Cd", "3a", 0, 0, 0.4943], ["Cd", "3a", 0, 0, 0.747], ["Te", "3a", 0, 0, 0.3074], ["Se", "3a", 0, 0, 0.0612], ["Se", "3a", 0, 0, 0.5559], ["Se", "3a", 0, 0, 0.8085]], "relaxed_in": "r²SCAN+rVV10", "starting_structure": "a calculated one from the Alexandria database", "slab": {"atoms": 64, "thickness_A": 17.6, "surface_cell": {"a": 7.6, "b": 14.55, "gamma": 80.0}}}, "ground_state": {"method": "r²SCAN+rVV10", "program": "dft", "energy_above_hull_meV_per_atom": 14, "magnetic_order": "none"}, "notes_on_the_results": {"notes": ["The values leave out spin–orbit coupling, which takes the crystal's gap from 0.48 to 0.22 eV, and can move both band edges. If it inverts the bands, the real face may have states that cross the gap.", "The remaining notes are on the crystal's structure and ground state.", "Another structure of this formula, one from the Materials Project in space group Pmm2, lies 6 meV per atom below the crystal.", "In r²SCAN+rVV10, a gap as narrow as this crystal's is often half the real one, or less."]}, "run_times": {"this_property": ["The learned potential PET-OMat, first guess at the structure, which DFT may not use (8 atoms): 12 s on 4 vCPUs (Intel Xeon).", "The learned potential PET-OMat, screening and relaxations of candidate slabs, 4 runs (at most 128 atoms): from 43 s (1 face) to 3.4 min (13 faces) on 16 vCPUs (AMD EPYC), summing to 7.0 min.", "r²SCAN+rVV10 relaxation in a fixed cell, 4 runs (6 k-points, cell with vacuum): from 57 s (40 atoms, 4 steps) to 2.1 min (64 atoms, 4 steps) on 16 vCPUs (AMD EPYC), summing to 6.2 min.", "r²SCAN+rVV10 single point, 20 runs: from 18 s (8 atoms, 224 k-points) to 15 min (64 atoms, 32 k-points, cell with vacuum) on 16 vCPUs, summing to 58 min.", "r²SCAN+rVV10 single point, 3 runs: from 31 s (8 atoms, 128 k-points) to 81 s (16 atoms, 63 k-points) on 4 vCPUs (AMD EPYC), summing to 2.5 min.", "r²SCAN+rVV10 single point with band energies, 2 runs (64 atoms, cell with vacuum): 4.6 min (8 k-points, bands at 17 k-points) and 4.8 min (14 k-points, bands at 15 k-points) on 16 vCPUs (AMD EPYC).", "r²SCAN+rVV10 single point with band energies (8 atoms, 100 k-points, bands at 1 k-point): 12 s on 4 vCPUs (AMD EPYC).", "HSE06 single point (8 atoms, 100 k-points): 27 s on 16 vCPUs (AMD EPYC).", "HSE06 single point (40 atoms, 6 k-points, cell with vacuum): 29 min on 32 vCPUs (AMD EPYC).", "HSE06 single point (40 atoms, 4 k-points, cell with vacuum): 51 min on 16 vCPUs (AMD EPYC).", "Together these used 51 vCPU-hours.", "These runs were for 6 cuts of its faces together."]}}